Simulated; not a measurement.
{"series": "on α-cristobalite SiO₂(101) with 4.9 single silanols per nm²: first LaCp₃ binds at O–H and loses Cp as CpH; then H₂O replaces the grafted group's Cp with OH, releasing CpH (twice); and in this step TiL₄ binds at the grafted group's O–H and loses L as HL", "what_changes": "the ligand L", "about": "These values are gathered from the members' own records, and the series may have further members that aren't given here. A pair of members is compared in the methods that have both. The methods disagree on it if two put it in opposite orders, each by more than any stated margin, and it's otherwise too close to tell if one is within that margin. Signs are counted likewise. A percentage is null where the mean size is within the margin. Agreement between methods doesn't show that they're right.", "quantities": [{"quantity": "the adsorption energy, in eV", "methods_and_checks": ["Plane-wave PAW DFT on slabs in VASP 6.6.1, with no zero-point terms. A learned potential proposed the structures, r²SCAN+rVV10 converged them, and any other method is a single point on those. This sort of step missed our check against measurements. Against 4 measured apparent activation energies, of silanes with silica's OH and of water with Al–CH₃, with zero-point terms added, r²SCAN+rVV10 was off by 0.27 eV on average (31% of their mean size), and too low in 2. On the same structures the error was 0.26 eV (30%) in HSE06-D3(BJ), 0.28 eV (33%) in rev-vdW-DF2, 0.48 eV (56%) in RPBE. Of 5 differences over 0.3 eV between those cases, r²SCAN+rVV10 had the right sign in 3, and was off by 0.45 eV (55%) on average. One reference was measured in supercritical CO₂, and one is our slope through two measured rates. No barrier of a metal precursor, or on a nitride, was checked. As a rough test of energies, one molecule's ligand exchanges in r²SCAN+rVV10 released this share of a whole cycle's measured heat, which includes the film's condensation: 72% for Al₂O₃. These checks, and any counts of repeated searches, are from calculations in our DFT code, another code. On our DFT code's structures for 81 cases, VASP's barriers and energies differed from that code's by a mean 0.016 eV in r²SCAN+rVV10 (1.4% of their mean size), by 0.009 eV or less in HSE06-D3(BJ) and RPBE (under 1%), and by 0.031 eV in rev-vdW-DF2 (3%). In the 38 quickest of 64 cases that were repeated whole, r²SCAN+rVV10's values differed by a median 0.013 eV (1%). But three of those searches ended with another path or site, and had values up to fourfold, or 1.5 eV, apart. RPBE has no dispersion term, so can put a state that dispersion binds, as it does a large adsorbed molecule, far too high. The methods' agreement is therefore also counted without it."], "members": [{"member": "Cl", "note": "Its own record lists a doubt. It counts from a metastable hydroxide, unlike some other steps on grafted hydroxides, so a difference from those can be that of their forms. In such a lowest product the bridging O usually keeps an H, and the graft can gain a further bond to the surface, which the value includes.", "r²SCAN+rVV10": -1.92, "HSE06-D3(BJ)": -2.0, "rev-vdW-DF2": -1.68, "RPBE": -0.76}, {"member": "OMe (monomer)", "note": "Its own record lists a doubt. It counts from a metastable hydroxide, unlike some other steps on grafted hydroxides, so a difference from those can be that of their forms. In such a lowest product the bridging O usually keeps an H, and the graft can gain a further bond to the surface, which the value includes.", "r²SCAN+rVV10": -2.43, "HSE06-D3(BJ)": -2.29, "rev-vdW-DF2": -2.12, "RPBE": -0.56}], "agreement": {"margin": 0.03, "all methods but RPBE": {"on_each_member's_sign": {"agree": 2, "disagree": 0}, "on_each_pair's_order": {"agree": 1, "disagree": 0}}, "all methods": {"on_each_member's_sign": {"agree": 2, "disagree": 0}, "on_each_pair's_order": {"agree": 0, "disagree": 1}}, "HSE06-D3(BJ) against r²SCAN+rVV10": {"on_each_member's_sign": {"agree": 2, "disagree": 0}, "on_each_pair's_order": {"agree": 1, "disagree": 0}, "mean_difference": 0.03, "mean_absolute_difference_as_percent_of_the_mean_size": 5.1, "mean_absolute_difference_in_changes_between_members_as_percent_of_their_mean_size": 43.1}, "rev-vdW-DF2 against r²SCAN+rVV10": {"on_each_member's_sign": {"agree": 2, "disagree": 0}, "on_each_pair's_order": {"agree": 1, "disagree": 0}, "mean_difference": 0.275, "mean_absolute_difference_as_percent_of_the_mean_size": 12.6, "mean_absolute_difference_in_changes_between_members_as_percent_of_their_mean_size": 13.7}, "RPBE against r²SCAN+rVV10": {"on_each_member's_sign": {"agree": 2, "disagree": 0}, "on_each_pair's_order": {"agree": 0, "disagree": 1}, "mean_difference": 1.52, "mean_absolute_difference_as_percent_of_the_mean_size": 69.7, "mean_absolute_difference_in_changes_between_members_as_percent_of_their_mean_size": 139.2}}}, {"quantity": "the reaction energy, in eV", "methods_and_checks": ["Plane-wave PAW DFT on slabs in VASP 6.6.1, with no zero-point terms. A learned potential proposed the structures, r²SCAN+rVV10 converged them, and any other method is a single point on those. This sort of step missed our check against measurements. Against 4 measured apparent activation energies, of silanes with silica's OH and of water with Al–CH₃, with zero-point terms added, r²SCAN+rVV10 was off by 0.27 eV on average (31% of their mean size), and too low in 2. On the same structures the error was 0.26 eV (30%) in HSE06-D3(BJ), 0.28 eV (33%) in rev-vdW-DF2, 0.48 eV (56%) in RPBE. Of 5 differences over 0.3 eV between those cases, r²SCAN+rVV10 had the right sign in 3, and was off by 0.45 eV (55%) on average. One reference was measured in supercritical CO₂, and one is our slope through two measured rates. No barrier of a metal precursor, or on a nitride, was checked. As a rough test of energies, one molecule's ligand exchanges in r²SCAN+rVV10 released this share of a whole cycle's measured heat, which includes the film's condensation: 72% for Al₂O₃. These checks, and any counts of repeated searches, are from calculations in our DFT code, another code. On our DFT code's structures for 81 cases, VASP's barriers and energies differed from that code's by a mean 0.016 eV in r²SCAN+rVV10 (1.4% of their mean size), by 0.009 eV or less in HSE06-D3(BJ) and RPBE (under 1%), and by 0.031 eV in rev-vdW-DF2 (3%). In the 38 quickest of 64 cases that were repeated whole, r²SCAN+rVV10's values differed by a median 0.013 eV (1%). But three of those searches ended with another path or site, and had values up to fourfold, or 1.5 eV, apart. RPBE has no dispersion term, so can put a state that dispersion binds, as it does a large adsorbed molecule, far too high. The methods' agreement is therefore also counted without it."], "members": [{"member": "Cl", "note": "Its own record lists a doubt. It counts from a metastable hydroxide, unlike some other steps on grafted hydroxides, so a difference from those can be that of their forms. In such a lowest product the bridging O usually keeps an H, and the graft can gain a further bond to the surface, which the value includes.", "r²SCAN+rVV10": -1.42, "HSE06-D3(BJ)": -1.49, "rev-vdW-DF2": -1.29, "RPBE": -0.92}, {"member": "OMe (monomer)", "note": "Its own record lists a doubt. It counts from a metastable hydroxide, unlike some other steps on grafted hydroxides, so a difference from those can be that of their forms. In such a lowest product the bridging O usually keeps an H, and the graft can gain a further bond to the surface, which the value includes.", "r²SCAN+rVV10": -1.56, "HSE06-D3(BJ)": -1.53, "rev-vdW-DF2": -1.32, "RPBE": -0.26}], "agreement": {"margin": 0.03, "all methods but RPBE": {"on_each_member's_sign": {"agree": 2, "disagree": 0}, "on_each_pair's_order": {"agree": 0, "disagree": 0, "too_close_to_tell": 1}}, "all methods": {"on_each_member's_sign": {"agree": 2, "disagree": 0}, "on_each_pair's_order": {"agree": 0, "disagree": 1}}, "HSE06-D3(BJ) against r²SCAN+rVV10": {"on_each_member's_sign": {"agree": 2, "disagree": 0}, "on_each_pair's_order": {"agree": 1, "disagree": 0}, "mean_difference": -0.02, "mean_absolute_difference_as_percent_of_the_mean_size": 3.4, "mean_absolute_difference_in_changes_between_members_as_percent_of_their_mean_size": 71.4}, "rev-vdW-DF2 against r²SCAN+rVV10": {"on_each_member's_sign": {"agree": 2, "disagree": 0}, "on_each_pair's_order": {"agree": 0, "disagree": 0, "too_close_to_tell": 1}, "mean_difference": 0.185, "mean_absolute_difference_as_percent_of_the_mean_size": 12.4, "mean_absolute_difference_in_changes_between_members_as_percent_of_their_mean_size": 78.6}, "RPBE against r²SCAN+rVV10": {"on_each_member's_sign": {"agree": 2, "disagree": 0}, "on_each_pair's_order": {"agree": 0, "disagree": 1}, "mean_difference": 0.9, "mean_absolute_difference_as_percent_of_the_mean_size": 60.4, "mean_absolute_difference_in_changes_between_members_as_percent_of_their_mean_size": 571.4}}}]}